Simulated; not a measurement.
{"formula": "Ba6RhAgAu2", "space_group": "R3", "property": "plasma frequency and Fermi velocity", "method": {"name": "r²SCAN", "program": "The DFT code and BoltzTraP2 26.3.1", "known_error": "In our tests on 28 metals, its plasma frequencies missed the measured ones by 13% in the median and were mostly too high, most of all in the magnets Fe and FeSn, at 1.7 and 2.6 times the measured."}, "notes": ["BoltzTraP2 interpolated the bands from 4790 irreducible k-points. The sums over the Fermi surface are at 300 K, without spin–orbit coupling. The plasma frequency is Drude's, unscreened. All electrons are taken to have one mean free path λ, which isn't calculated. Correlations that make electrons heavier are left out."], "values": {"plasma_frequency_eV": 1.69, "rms_fermi_velocity_1e5_m_per_s": 3.02, "resistivity_times_mean_free_path_1e-16_ohm_m2": 55.4, "lowest_plasma_frequency_eV": 1.5, "highest_plasma_frequency_eV": 2.02, "resistivity_times_mean_free_path_along_best_axis_1e-16_ohm_m2": 41.4, "resistivity_times_mean_free_path_along_worst_axis_1e-16_ohm_m2": 66.6}, "structure": {"cell": {"a": 8.056, "c": 22.748}, "sites": [["Ba", "9b", 0.0005, 0.3139, 0], ["Ba", "9b", 0.0263, 0.67, 0.8243], ["Rh", "3a", 0, 0, 0.0765], ["Ag", "3a", 0, 0, 0.5794], ["Au", "3a", 0, 0, 0.2531], ["Au", "3a", 0, 0, 0.744]], "relaxed_in": "r²SCAN", "starting_structure": "a calculated one from the Alexandria database"}, "ground_state": {"method": "r²SCAN", "program": "dft", "energy_above_hull_meV_per_atom": 39, "magnetic_order": "none"}, "notes_on_the_results": {"notes": ["The plasma frequency is 1.50 eV in the ab plane and 2.02 along c, with a root mean square of 1.69. On their own k-mesh, these sums have 0.51 states per eV and atom at the Fermi level.", "The resistivity times λ is 66.6 × 10⁻¹⁶ Ω m² in the ab plane and 41.4 along c, with a harmonic mean of 55.4."]}, "run_times": {"this_property": ["r²SCAN single point with band energies, 15 runs (10 atoms, 100 k-points): from 13 s (bands at 36 k-points) to 2.1 min (bands at 1,198 k-points) on 16 vCPUs, summing to 16 min.", "BoltzTraP2, band interpolation and Boltzmann transport, 5 runs (10 atoms, 6 bands): from 2 s (36 irreducible k-points) to 17 s (1,948 irreducible k-points) on 4 vCPUs (Intel Xeon), summing to 26 s.", "BoltzTraP2, band interpolation and Boltzmann transport (10 atoms, 6 bands, 4,790 irreducible k-points): 2.8 min on 32 vCPUs (AMD EPYC).", "Together these used 5.7 vCPU-hours."]}}